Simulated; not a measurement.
{"what": "One He atom of 15 eV hits bare W(100), along the normal, as an ion from a plasma would", "aimed_at": "point 10 of an evenly scattered sequence", "series": "Other records change one of the energy, the projectile, the angle, the aim and the surface.", "method": "Born–Oppenheimer dynamics on r²SCAN forces from plane-wave PAW DFT in VASP, at a cutoff of 400 eV, with the PAW files W_sv_GW and He_GW, one k-point off Γ, Gaussian smearing of 0.2 eV and no dipole correction. Our script moved the atoms by velocity Verlet, with a varying time step. The slab was relaxed in r²SCAN, to forces of 0.04 eV/Å, and starts at rest, with no thermal or zero-point motion. The He arrives as a neutral atom with 15 eV far from the surface, and stands for an ion that has been neutralised on its way in. The atoms at the slab's back are on weak springs, with friction and a mass of at least 16 daltons, so that they take up the shock as a deep solid would. Atoms over 3.6 Å to the side of the first contact have a weaker friction, which takes up what would have spread sideways, unless the projectile has touched them or they're off their sites. Spin-polarised states are tried as atoms come loose, but only for H and for those with two or more unpaired electrons when free, and not always for fast ones, which can be taken out from 1 Å beyond a bond's length. If a trial's state is lower, and the atom or group that gains the moment is loose, that gets the difference back as motion, having been pulled back by too high a state. Otherwise the difference is lost. Whatever comes clear of the slab is taken out of the cell, and its energy is corrected for the rest of its way by calculating it and the slab apart. The run ends 60 fs after the last atom had 1 eV or was on its way out, or at a limit of time or steps. It goes on for up to 510 fs after the hardest collision while a halogen, or a projectile heavier than He, is driven in and most of the energy is potential, since it may then rebound. If a bond has changed, an atom other than H is over 2 Å from its place, or the slab has gained or lost an atom, it's then relaxed with its back held, which is a sudden quench.", "surface": "The slab was cut from the bulk crystal, with 7 atomic layers. The lowest 2 are held at the bulk's places. The cell is narrower than the usual one, in which the electrons converged too slowly. That should matter little, since He of this energy hardly moves W. For this impact it was thickened by 1.6 Å of its crystal. The cell is W₆₄, over 80 Å², and 11.1 Å thick. Here only 8 atoms count as its back, and the rest are free. In r²SCAN its top layer relaxed into the c(2×2) zigzag, with its atoms 0.28 Å to either side of their ideal places.", "known_errors": "This is one trajectory, and no yield or mean. The first collision changes smoothly with the aim and the energy, but what leaves and what damage stays can change wholly with a shift of a few tenths of an Å, as a real surface's vibrations would bring. The surface is undamaged, where one under a plasma is soon disordered. The electrons stay in their ground state, so an ion's neutralisation energy and any heating of the electrons are left out. The usual cells' sizes and frictions were tested with the learned potential NEP89 and a ZBL repulsion, on 780 impacts of Ar at 25 to 75 eV on 13 surfaces, against cells of about 800 to 1,500 atoms, which for the amorphous ones were wider but no deeper. The projectile's fate was the same in 97%, and the energy that it kept differed by a mean 0.4% of the impact's. Where either cell lost an atom off its top, both lost as many in about 70%. The counts of broken bonds differed by 28% of their mean. In r²SCAN this method passed our check against measured scattering and trapping of noble gases on Pt and W, which doesn't test damage or sputtering. For Xe of 4 to 14 eV on Pt(111), the 89 of 96 trajectories that left at the measured angles lost a mean 47% of their energy, against 53% measured at 800 K (Rettner, Barker and Bethune, Phys. Rev. Lett. 67, 2183 (1991), read off a later replot). Their mean error was 11% of the loss, and 34% of its larger changes, of which 94% had the right sign. That met the mark that we had set beforehand. Of He atoms of 8, 15 and 25 eV on W(100), in a narrower cell of 64 atoms with the c(2×2) reconstruction, 0 of 32, 4 of 32, 9 of 32 weren't reflected, which a thin slab and a short run overstate, against 1%, 6%, 20% measured (van Gorkum and Kornelsen, Radiat. Eff. 52, 25 (1980)). That met the mark that we had set beforehand.", "depths": "Depths count down from the host's top, which is the highest atom of its own elements in the slab at rest, outside any loose molecule, and are negative above that. Bonds are judged by distance.", "first_atoms_near_the_line_of_flight_in_r²SCAN": [{"atom": "W", "depth_Å": 0.0, "off_the_line_by_Å": 0.55, "bonded_to": "9 W", "its_shortest_bond_Å": 2.49, "Bader_charge_e": -0.11}, {"atom": "W", "depth_Å": 1.5, "off_the_line_by_Å": 1.49, "bonded_to": "13 W", "its_shortest_bond_Å": 2.49, "Bader_charge_e": 0.07}, {"atom": "W", "depth_Å": 3.1, "off_the_line_by_Å": 0.81, "bonded_to": "14 W", "its_shortest_bond_Å": 2.72, "Bader_charge_e": 0.02}, {"atom": "W", "depth_Å": 4.66, "off_the_line_by_Å": 1.46, "bonded_to": "14 W", "its_shortest_bond_Å": 2.72, "Bader_charge_e": 0.03}], "outcome_in_r²SCAN": "The He is reflected, and keeps 14.23 eV (94.9% of its energy). Nothing else leaves within 99 fs. No bond is left broken or new.", "the_trajectory_in_r²SCAN": {"fs": 99, "steps": 87, "the_projectile's_greatest_depth_Å": -0.92, "its_closest_approaches_Å": {"W": 1.14}, "what_came_clear": [{"what": "He", "through": "the top", "clear_after_fs": 36, "kinetic_energy_far_away_eV": 14.23, "degrees_from_the_normal": 59, "turned_by_degrees": 121, "cost_of_the_rest_of_its_way_when_taken_out_eV": -0.01}], "greatest_kinetic_energy_of_one_of_the_slab's_atoms_eV": {"W": {"in_the_trajectory": 0.8, "from_a_head-on_collision_of_two_free_atoms": 1.25}}, "where_the_energy_is_at_the_end_eV": {"the_motion_of_all_that_left": 14.23, "the_motion_of_all_that_stayed": 0.24, "potential_energy": 0.59, "taken_up_by_friction": 0.01, "lost_by_the_total's_error": -0.08}, "some_steps": {"columns": ["fs", "the projectile's depth, Å", "its kinetic energy, eV", "its nearest atom, Å", "the slab's kinetic energy, eV", "the potential energy, eV"], "rows": [[0.5, -3.47, 14.97, "W 3.52", 0.0, 0.03], [2.9, -2.82, 14.91, "W 2.88", 0.0, 0.1], [5.3, -2.17, 14.75, "W 2.24", 0.0, 0.27], [7.8, -1.52, 13.71, "W 1.62", 0.0, 1.28], [11.0, -0.92, 2.98, "W 1.14", 0.26, 11.92], [11.5, -0.92, 4.32, "W 1.17", 0.39, 10.39], [14.3, -1.13, 12.42, "W 1.74", 0.78, 1.87], [17.0, -1.42, 13.19, "W 2.18", 0.8, 1.09], [22.0, -2.06, 13.95, "W 2.72", 0.79, 0.34], [27.0, -2.71, 14.14, "W 3.03", 0.74, 0.21], [29.5, -3.05, 14.18, "W 3.35", 0.71, 0.2], [34.5, -3.72, 14.22, "W 3.80", 0.64, 0.22], [74.6, null, null, null, 0.21, 0.64]]}}, "the_hardest_collision": {"about": "The step with the greatest force on the projectile, before anything had left. Its potential energy counts from the slab at rest and the projectile far away, and is a single point in each method on r²SCAN's structures. ", "fs": 11.0, "depth_Å": -0.92, "nearest_atom": "W", "distance_Å": 1.14, "r²SCAN_force_eV_per_Å": 54.3, "the_projectile's_kinetic_energy_eV": 2.98, "potential_energy_eV": {"r²SCAN": 11.92, "r²SCAN+rVV10": 11.89, "PBEsol": 11.52, "RPBE": 12.29}, "the_methods'_spread": "0.77 eV, which is 5% of the impact's energy", "potential_energy_in_tests_eV": {"r²SCAN with a cutoff of 600 eV": 11.79}}, "starting_structure": {"about": "36 atoms at and beneath the first contact, relaxed in r²SCAN. All places are in Cartesian Å, with x and y from the aim, and z from the host's top. The line of flight crosses x = y = 0 at z = 2.00.", "cell": [[0.0, 8.942, 0.0], [-8.942, -4.471, 0.0], [0.0, 0.0, 25.1]], "atoms": ["W 0.19 -0.52 0.00", "W -2.02 1.16 0.00", "W 2.45 1.16 0.00", "W -2.02 -3.31 0.00", "W 0.19 3.95 0.00", "W 2.46 -3.31 0.00", "W -4.28 -0.51 0.00", "W 4.66 -0.52 0.00", "W 0.21 1.48 -1.50", "W -2.03 -0.83 -1.50", "W 2.44 -0.83 -1.50", "W 0.20 -2.99 -1.50", "W -2.03 3.64 -1.50", "W 2.45 3.64 -1.50", "W -4.27 1.48 -1.50", "W 4.68 1.48 -1.50", "W 0.21 -0.78 -3.10", "W -2.02 1.43 -3.10", "W 2.45 1.43 -3.10", "W -2.02 -3.05 -3.10", "W 0.21 3.69 -3.10", "W 2.45 -3.04 -3.10", "W -4.26 -0.78 -3.10", "W 4.68 -0.78 -3.10", "W 0.21 1.45 -4.66", "W -2.02 -0.79 -4.66", "W 2.45 -0.79 -4.66", "W 0.21 -3.03 -4.66", "W -2.02 3.68 -4.66", "W 2.45 3.68 -4.66", "W -4.26 1.45 -4.66", "W 4.68 1.45 -4.66", "W 0.22 -0.79 -6.27", "W -2.02 1.44 -6.27", "W 2.45 1.44 -6.27", "W -2.02 -3.03 -6.27"]}, "run_times": ["r²SCAN relaxation in VASP, 3 runs (64 atoms): 2,251 to 3,655 s each on 32 vCPUs (AMD EPYC).", "single points of a free atom or molecule in VASP, in several spin states (r²SCAN), 2 runs (1 atoms): 33 to 42 s each on 16 vCPUs (AMD EPYC).", "a leg of a r²SCAN trajectory in VASP (65 atoms): 7,750 s on 32 vCPUs (AMD EPYC).", "single points in VASP (r²SCAN, r²SCAN+rVV10, PBEsol, RPBE), 2 runs (64 to 65 atoms): 1,292 to 1,443 s each on 32 vCPUs (AMD EPYC, Intel Xeon).", "single points of a free atom or molecule in VASP, in several spin states (r²SCAN, r²SCAN+rVV10, PBEsol, RPBE) (1 atoms): 79 s on 16 vCPUs (AMD EPYC).", "r²SCAN single point in VASP, with Bader's charges by critic2 (64 atoms): 726 s on 32 vCPUs (Intel Xeon).", "single point in VASP (r²SCAN), 2 runs (64 to 65 atoms): 1,692 to 1,729 s each on 32 vCPUs (AMD EPYC)."]}